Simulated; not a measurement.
{"formula": "CsCuWS4", "space_group": "P2_1/m", "property": "Bader charges", "method": {"name": "r²SCAN+rVV10, with Bader's analysis of the density", "program": "our DFT code", "known_error": "In our tests on over 100 crystals, our DFT code's and VASP's mean charges of an element differed by 0.01 e in the median, and by about 0.3 e at most, in perchlorates, where our DFT code's match a calculation with all the electrons."}, "notes": ["Sites are numbered by element in the order of the structure's list, and are given only where an element's atoms differ by 0.05 e or more.", "A Bader charge is not an oxidation state: in a salt it's usually smaller, and in an alloy it also counts how the atoms share the space.", "Our own script averages the atoms' charges, and gives any maximum of the density on a bond between two like atoms of a non-metal or metalloid to those atoms.", "The values leave out spin–orbit coupling.", "The remaining notes are on the crystal's structure and ground state.", "r²SCAN+rVV10 puts Cu's and Ag's filled d levels too high, so such a compound's gap is typically 0.6 to 1.1 eV too narrow, and can close."], "caution": "The crystal's structure or ground state is in some doubt; see the notes after the results.", "values": {"mean_charges_e": {"Cs": 0.84, "Cu": 0.52, "W": 1.75, "S": -0.78}, "charges_of_unlike_sites_e": {"S1": -0.89, "S2": -0.7, "S3": -0.77}, "mean_basin_volumes_Å3": {"Cs": 36.4, "Cu": 13.3, "W": 14.8, "S": 30.9}}, "structure": {"cell": {"a": 5.458, "b": 7.383, "c": 9.728, "beta": 106.13}, "sites": [["Cs", "2e", 0.1979, 0.25, 0.3629], ["Cu", "2e", 0.6485, 0.25, 0.7964], ["W", "2e", 0.1493, 0.25, 0.7958], ["S", "2e", 0.8134, 0.25, 0.6014], ["S", "2e", 1.0064, 0.25, 0.9851], ["S", "4f", 0.3849, 0.0067, 0.7971]], "relaxed_in": "r²SCAN+rVV10", "starting_structure": "a calculated one from the Alexandria database"}, "ground_state": {"method": "r²SCAN+rVV10", "program": "our DFT code", "energy_above_hull_meV_per_atom": 41, "magnetic_order": "none"}, "notes_on_the_results": {"notes": ["The remaining notes are on the crystal's structure and ground state.", "The crystal lies 41 meV per atom above another structure of this formula, one from our own calculations in space group I-4."]}, "run_times": {"this_property": ["Our DFT code, r²SCAN+rVV10 single point with Bader charges (14 atoms, 108 k-points): 21 s on 16 vCPUs (Intel Xeon)."]}}